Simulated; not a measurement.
{"formula": "BaMgMnS3", "space_group": "Cmcm", "property": "lattice thermal conductivity", "of": {"temperature_K": 600}, "method": {"name": "the phonons' Boltzmann equation with three-phonon, four-phonon and isotope scattering but none by spins, and wave-like tunnelling between branches, on forces from r²SCAN", "program": "The DFT code, phono3py 4.13 and FourPhonon 1.3, with our own scripts for the force constants", "known_error": "In our tests near 300 K, some in PBEsol, crystals that were too anharmonic for this method or had imaginary modes came out at 0.3 to 4 times the measured value."}, "notes": ["The crystal is taken as perfectly ordered, and any mixing of its elements on one kind of site, as in a solid solution, would usually lower the conductivity, and greatly if their masses differ widely.", "An element's sites are numbered in the order in which the structure lists them.", "Wavevectors q are in the reciprocal axes of the conventional cell.", "The remaining notes are on the crystal's structure and ground state.", "r²SCAN can choose the wrong magnetic order, or give one to a crystal that really has none."], "caution": "Some of these results are doubtful; see the notes after them.", "values": {"conductivity_W_per_m_K": null}, "structure": {"cell": {"a": 4.037, "b": 13.673, "c": 9.859}, "sites": [["Ba", "4c", 0, 0.2517, 0.25], ["Mg", "4a", 0, 0, 0], ["Mn", "4c", 0, 0.5276, 0.25], ["S", "4c", 0, 0.9345, 0.25], ["S", "8f", 0, 0.3733, 0.5555]], "relaxed_in": "r²SCAN", "starting_structure": "a calculated one from the Open Quantum Materials Database"}, "ground_state": {"method": "r²SCAN", "program": "dft", "energy_above_hull_meV_per_atom": 51, "magnetic_order": "antiferromagnetic"}, "notes_on_the_results": {"notes": ["The conductivity isn't settled, since at 600 K the calculated widths of its phonons are on average 10.6% of their frequencies, and we trust this perturbation theory only up to 8%. Without four-phonon scattering, whose calculated rates are unsure once they are so high, the mean width would be 7.1%. The fitted force constants give no imaginary phonon.", "The solution itself came to 0.87 W/(m K), as a mean over directions. That and the figures below may be far off, and count as no values. In our tests, crystals that were too anharmonic mostly came out at 0.4 to 0.9 times their measured conductivities, but CuI at 4 times. The force constants were fitted to the forces in 58 randomly displaced supercells, with Born charges found by perturbation theory with PBEsol+U, on the crystal as relaxed in that, with a U of 3.9 eV on Mn.", "By direction, the solution came to 1.07 W/(m K) along a, 0.80 along b and 0.75 along c.", "The forces are those of the antiferromagnetic state that was calculated, at 0 K. Its spins then have less symmetry than the crystal, so the fit averages the force constants over their domains, and misses the harmonic forces by 0.7%. Heat that the spins carry is left out, and so is their scattering of phonons. That scattering would lower the lattice's part, above all where the spins are disordered. In our test at 300 K, MnF₂, MnO and MnTe, and NiO and Fe₂O₃ with a U, came out at 0.7 to 1.4 times their measured conductivities, but Cr₂O₃ at 3.4 times.", "The heat capacity is 1.79 MJ/(m³ K). In displacements as large as classical thermal motion's, the cubic forces are 28% of the harmonic ones. The strongest bonds set that figure, which says little of a loosely held atom. Over all the modes, most of which carry little heat, the phonons' widths are on average 10.6% of their frequencies, and would be 7.1% without four-phonon scattering. Four-phonon collisions make 18% of the scattering of those that carry the heat.", "Half of the heat is carried by phonons below 52 cm⁻¹, and nine tenths below 181, in a spectrum that reaches 368. Half is carried by free paths of over 4.2 nm, in modes that hold 1.1% of the heat capacity. Half is carried by phonons that are faster than 2.2 km/s, and half by those that live longer than 1.9 ps. These medians follow whichever modes still carry the heat, so more scattering can raise them.", "By frequency, in steps of 50 cm⁻¹ from zero, the shares of the heat are 49, 27, 10, 6, 3 and 3%, with 3% above 300. By branch, counted from the lowest at each wavevector, the first 6 carry 13, 19, 24, 3, 4 and 5%, and the other 30 together 30%.", "These are the 8 modes with the largest shares of the heat on this mesh of 750 wavevectors, each with its number of equivalent wavevectors, its frequency, speed and lifetime, and their joint share: branch 3 at q = (0, 1/5, 0), ×2, 24 cm⁻¹, 4.8 km/s, 36 ps, 7.7%; branch 2 at q = (1/15, 1/5, 0), ×4, 20 cm⁻¹, 2.7 km/s, 32 ps, 4.3%; branch 3 at q = (1/15, 0, 0), ×2, 27 cm⁻¹, 4.9 km/s, 11 ps, 3.0%; branch 1 at q = (0, 1/5, 1/5), ×4, 23 cm⁻¹, 2.8 km/s, 13 ps, 2.2%; branch 2 at q = (0, 0, 1/5), ×2, 20 cm⁻¹, 2.8 km/s, 16 ps, 1.8%; branch 1 at q = (1/15, 0, 0), ×2, 16 cm⁻¹, 2.8 km/s, 17 ps, 1.4%; branch 3 at q = (1/15, 1/5, 0), ×4, 37 cm⁻¹, 4.9 km/s, 3.1 ps, 1.4%; branch 1 at q = (1/15, 1/5, 0), ×4, 18 cm⁻¹, 2.5 km/s, 11 ps, 1.3%. The modes nearest Γ also stand for the longer waves that the mesh misses, so their shares, and those of the lowest frequencies, depend on the mesh. The four-phonon rates are sampled at random, so the lifetime and share of a mode that is scattered mostly that way can be far off.", "It would be 18% higher without four-phonon scattering, the same with one isotope of each element, and the same by relaxation times, which treat every collision as resisting the flow. Tunnelling between modes gives 27% of it, or 0.24 W/(m K), which is left out of the shares of the heat above. Our own correction for the longest sound waves, which phono3py's mesh samples poorly, gives 9% of the conductivity. In grains of 100 nm, whose walls scatter every phonon, it is 0.77 W/(m K), or 89% as much. That includes 0.24 W/(m K) of tunnelling, which was calculated again with the walls' scattering added to the modes' widths. Of the heat in those grains, tunnelling aside, half is carried below 65 cm⁻¹ and nine tenths below 196, and the lowest three branches carry 49%. With tunnelling, the conductivity within such a grain is 0.98 W/(m K) along a, 0.63 along b and 0.70 along c. Tunnelling isn't calculated again for the mean values without four-phonon scattering and with one isotope of each element, but is held at 0.24 W/(m K).", "By the fitted force constants, the lowest optical mode at Γ is 59 cm⁻¹, moving the atoms mostly along a, with 82% of its kinetic energy on Ba and 11% on S; and the lowest mode of the waves that double the cell, at q = (0, 0, 1/2), is 33 cm⁻¹, moving the atoms mostly along b, with 54% of its kinetic energy on Ba, 26% on S (18% on S2) and 14% on Mn. Under 40 cm⁻¹ the fit can be off by tens of cm⁻¹, and can hide a weak instability. A mode can be low because its atoms are heavy, so these shares needn't show which atom is held most loosely.", "At 600 K its phonons are strongly damped. Heat then also shifts their frequencies, which is left out, and can change the value by a third or more.", "A separate calculation of its harmonic spectrum, by frozen waves, found no imaginary mode at its own wavevectors.", "The remaining notes are on the crystal's structure and ground state.", "Without a U, the gap in r²SCAN of a compound with moments on an open d shell can be several times too narrow."]}, "run_times": {"this_property": ["Drawing of randomly displaced supercells: 2 s on 4 vCPUs (AMD EPYC).", "r²SCAN single point, 62 runs (spin-polarised): from 17 s (72 atoms, 6 k-points) to 2.1 min (72 atoms, 12 k-points) on 16 vCPUs, summing to 51 min.", "PBEsol+U single point (24 atoms, 20 k-points, spin-polarised): 12 s on 4 vCPUs (AMD EPYC).", "PBEsol+U single point (24 atoms, 72 k-points, spin-polarised): 19 s on 16 vCPUs (Intel Xeon).", "PBEsol+U relaxation (24 atoms, 20 k-points, spin-polarised, 6 steps): 24 s on 16 vCPUs (Intel Xeon).", "PBEsol+U single point with band energies, 3 runs (24 atoms, 72 k-points, spin-polarised): from 17 s (bands at 19 k-points) to 33 s (bands at 42 k-points) on 16 vCPUs, summing to 80 s.", "PBEsol+U DFPT permittivity and Born charges with their ground state (24 atoms, 36 k-points, further k-points of its own for the field's response, spin-polarised): 67 s on 16 vCPUs (AMD EPYC).", "phono3py and FourPhonon, phonon Boltzmann transport with three-phonon scattering and randomly sampled four-phonon processes, after a fit of force constants to given forces (12 atoms, 750 three-phonon q-points): 4.7 min on 16 vCPUs (AMD EPYC).", "Together these used 16 vCPU-hours."]}}